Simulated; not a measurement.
{"formula": "SrHf(AsO4)2", "space_group": "P-3", "property": "Bader charges", "method": {"name": "r²SCAN, with Bader's analysis of the density", "program": "our DFT code", "known_error": "In our tests on over 100 crystals, our DFT code's and VASP's mean charges of an element differed by 0.01 e in the median, and by about 0.3 e at most, in perchlorates, where our DFT code's match a calculation with all the electrons."}, "notes": ["Sites are numbered by element in the order of the structure's list, and are given only where an element's atoms differ by 0.05 e or more.", "A Bader charge is not an oxidation state: in a salt it's usually smaller, and in an alloy it also counts how the atoms share the space.", "Our own script averages the atoms' charges, and gives any maximum of the density on a bond between two like atoms of a non-metal or metalloid to those atoms.", "The values leave out spin–orbit coupling.", "The remaining notes are on the crystal's structure and ground state.", "The gap in r²SCAN is typically 20 to 30% too narrow, by our tests."], "structure": {"cell": {"a": 5.425, "c": 7.068}, "sites": [["Sr", "1a", 0, 0, 0], ["Hf", "1b", 0, 0, 0.5], ["As", "2d", "1/3", "2/3", 0.2293], ["O", "2d", "1/3", "2/3", 0.9962], ["O", "6g", 0.1313, 0.3327, 0.314]], "relaxed_in": "r²SCAN", "starting_structure": "a calculated one from the Alexandria database"}, "values": {"mean_charges_e": {"Sr": 1.71, "Hf": 2.82, "As": 2.89, "O": -1.29}, "charges_of_unlike_sites_e": {"O1": -1.24, "O2": -1.31}, "mean_basin_volumes_Å3": {"Sr": 17.8, "Hf": 9.9, "As": 7.5, "O": 16.7}}, "ground_state": {"method": "r²SCAN", "program": "our DFT code", "energy_above_hull_meV_per_atom": 40, "magnetic_order": "none"}, "run_times": {"this_property": ["Our DFT code, r²SCAN single point with Bader charges (12 atoms, 294 k-points): 21 s on 4 vCPUs (AMD EPYC)."]}}